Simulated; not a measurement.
{"formula": "Bi2Mg4O9", "space_group": "P-3c1", "property": "point defect", "of": {"defect": "Cl on O's site", "site": ["O", "12g", 0.0298, 0.3704, 0.9163]}, "method": {"name": "r²SCAN supercell at one k-point, searched from several starting structures in PBEsol, relaxed in VASP, given its energies by single points in our DFT code, corrected for its size, and set against HSE06's band edges", "program": "VASP 6.6.1 for the supercells' structures, with our DFT code for their energies, our DFT code for the band edges and the permittivity, and pydefect 0.10.1 for the correction", "known_error": "Twenty donors' levels were 0.15 eV from measured ones on average, but the seven deeper than 0.1 eV were 0.4 off and the worst 1.4; formation energies were 0.5 eV off for Schottky and Frenkel pairs, nearly all in halides, and a like calculation of neutral oxygen vacancies was 0.8 eV off. All those tests but the oxygen vacancies' had VASP's energies for the supercells, and not our DFT code's. The cells weren't relaxed again in our DFT code, which would usually change the energies only slightly."}, "notes": ["Charges from +1 to −1 were calculated, in a supercell of 120 atoms whose images lie 10.6 Å apart. There, at one mean-value k-point, away from Γ, VASP relaxed twelve defect structures with PBEsol, and then, with r²SCAN, the best at each charge that the defect held. A relaxation stops, often at its first step in the second functional, once it is predicted to gain under 4 meV more in the first or 8 meV in the second, and that gain is counted. One that runs out of steps may have up to 50 meV left. The size correction (after Kumagai and Oba) uses a static permittivity of 9.8 to 13.7 by axis. Of two sites it is on the one that is lowest at a charge of +1, by 0.10 eV in PBEsol. Its other charges were started only there, and on another site its levels may differ.", "Only the nearest neighbours are listed, so longer bonds may be left out. In such a compound of Bi, HSE06's gap may be too wide as well as too narrow, and the levels' depths err with it. The edges' error also passes into the formation energies of charged states, and of those with a shallow or localised carrier.", "The remaining notes are on the crystal's structure and ground state.", "The gap in r²SCAN is typically 20 to 30% too narrow, by our tests."], "caution": "Some of these results are doubtful; see the notes after them.", "structure": {"cell": {"a": 5.287, "c": 14.23}, "sites": [["Bi", "4c", 0, 0, 0.1406], ["Mg", "4d", "1/3", "2/3", 0.0166], ["Mg", "4d", "1/3", "2/3", 0.3124], ["O", "6f", 0.2966, 0, 0.25], ["O", "12g", 0.0298, 0.3704, 0.9163]], "relaxed_in": "r²SCAN", "starting_structure": "a calculated one from the Alexandria database"}, "values": {"host_band_gap_eV": 2.85, "stable_charges": [1, 0], "further_charges_may_be_stable": true, "transition_levels": [{"charges": "+1/0", "above_valence_band_eV": null, "below_conduction_band_eV": null}], "formation_energy_with_fermi_level_at_valence_band_top_eV": {"+1": 0.85, "0": null}, "formation_energy_with_fermi_level_in_mid_gap_eV": 2.27, "growth_for_these_energies": {"chemical_potentials_from_elements_at_0_K_eV": {"Cl": -1.2, "O": -0.12}, "in_equilibrium_with": ["Cl₂ gas at 1000 K and 1 bar", "solid MgO from the Materials Project", "solid Bi₄O₇ from the Materials Project"]}}, "ground_state": {"method": "r²SCAN", "program": "our DFT code", "energy_above_hull_meV_per_atom": 0, "magnetic_order": "none"}, "notes_on_the_results": {"notes": ["Aligned by the mean electrostatic potential, HSE06's valence-band top lies 0.82 eV below r²SCAN's, and its conduction-band bottom 0.22 eV above r²SCAN's, whose gap is 1.81 eV with the supercell's settings. These values leave out spin–orbit coupling, which widens the ground state's gap by 0.04 eV. Unless it is said below, a deep level stays put while those edges move, so its depth changes by that edge's shift.", "The formation energies and levels are from single points in our DFT code with r²SCAN, at the same k-point, on the structures that VASP relaxed: the perfect cell's and the defect's at charges of +1, 0 and −1. The elements' energies are our DFT code's too, as the chemical potentials are. The structures, the spins, the orbitals that decide which states count, the trapped electron's binding and the band masses are VASP's. So are r²SCAN's own gap and band edges above.", "The level (+1/0) isn't settled: at a charge of 0, the search for a trapped electron found only one that has at most a quarter of its orbital on any one atom, and whose depth this method can't give. Such a carrier can still be a small polaron that one atom shares with its neighbours. By r²SCAN or r²SCAN+rVV10, with the self-interaction taken out, most that we examined had over two thirds of their orbital on seven atoms. It isn't known whether the defect can turn negative.", "At a charge of +1, it has 3 Mg at 2.30 to 2.43 Å and 1 Bi at 2.47 Å, where O had 1 Bi at 2.05 Å and 3 Mg at 2.06 to 2.17 Å.", "By these energies the crystal can't form from O₂ at 1000 K and 1 bar (−1.10 eV for O), so the growth that needs the least of that gas is taken, whether or not it is the best.", "These further numbers aren't settled. A state at a charge of 0 isn't counted, since a carrier might trap itself more deeply. If it is counted, then by r²SCAN's own states, at +1, 0 and −1, (+1/0) lies 0.10 eV below the conduction-band bottom. At a charge of 0 the search for a trapped electron found one that is bound by 0.54 eV, but only 23% of it lies on its leading atom. The distortion that traps the electron costs 0.75 eV, so that its light would peak at 1.55 eV.", "These numbers aren't settled, and are only for information. With the Fermi level at the valence-band top, the formation energy came out at 3.66 eV or less at a charge of 0. A bound isn't a run's energy, but that of the next charge with a weakly bound carrier added.", "With the Fermi level at the valence-band top, the formation energy is 6.76 eV at a charge of −1. By these runs that charge is never stable, and in a larger cell the defect may not keep it.", "The supercell's shape and volume were held, and the strain around this Cl reaches its images, so the formation energies may be too high or too low."]}, "run_times": {"this_property": ["Our DFT code, HSE06 single point with band energies (30 atoms, 36 k-points, bands at 1 k-point): 78 s on 16 vCPUs (AMD EPYC).", "Our DFT code, r²SCAN single point with band energies (30 atoms, 72 k-points, bands at 4 k-points): 20 s on 4 vCPUs (AMD EPYC).", "Our DFT code, r²SCAN DFPT Γ-point phonons, permittivity and Born charges with their ground state (30 atoms, 50 k-points, further k-points of its own for the field's response): 2.0 min on 16 vCPUs (AMD EPYC).", "pydefect, finite-size charge corrections, 15 runs: 2 to 4 s each on 4 vCPUs (AMD EPYC), summing to 36 s.", "Our DFT code, r²SCAN single point, 4 runs (120 atoms, 1 k-point): from 34 s (charged cell) to 68 s (spin-polarised) on 4 vCPUs (Intel Xeon), summing to 3.2 min.", "Its runs, timed or not, include those on the perfect crystal, and any on an element, but not those behind its hull of competing phases."]}}